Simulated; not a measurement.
{"molecule": "PdBr2", "what": "How palladium dibromide ionises, takes up an electron and breaks into ions, in the gas", "formula": "Br2Pd", "about": "Each species is calculated as one molecule in vacuum, in its lowest form found. Molecules are chosen to fill series, and some have never been made.", "series": ["The ions of MBr2, in the gas", "The ions of PdX2, in the gas", "Ions by the loss of Br from MBr2, in the gas", "Ions by the loss of X from PdX2, in the gas"], "method": {"program": "PySCF 2.15.1, with density fitting. Our own code converges most of its orbitals, by direct minimisation, moves the atoms, and does some of its sums in a faster order.", "structures": "Relaxed in ωB97X-D3(BJ) and def2-TZVP (def2-SVP on C and H past 12 atoms), with core potentials beyond Kr, and with diffuse s and p functions for an anion. Differences of its forces gave the harmonic vibrations. Hirshfeld's charges and spins rest on spherical, spin-restricted Hartree–Fock atoms in their ground configurations, with fractional fillings.", "search": "A neutral's shapes, conformers and spins were searched with the learned potential OrbMol-v2, and then with DFT. Each ion was relaxed in its likely spins, first in def2-SVP, from the neutral's structure, from forms that the potential proposed and, with up to 8 atoms, from stretched and bent ones. It's the lowest form that any start reached, even if its bonds changed. Other isomers weren't searched for, and may lie lower.", "energies": "Differences of single points on those structures, with all electrons and scalar relativity (X2C), in x2c-TZVPPall with diffuse s, p and d functions (on H, x2c-TZVPall with a diffuse s). Each electronic state is the lowest found in ωB97X-D3(BJ), and the other methods start from it. Open shells are unrestricted, and so is a singlet where that was found to lower it. The main method is ωB97M-V, whose VV10 term is added after convergence, and B2GP-PLYP is a double hybrid. Each species has the spin that is lowest in ωB97M-V, unless all three other functionals put another lower. PBE0, and r²SCAN more so, tend to spread a hole or an extra electron too widely, which makes such ions too stable. An anion counts only if it holds its electron, in ωB97M-V and at its own structure, since the energy of one that doesn't depends on the basis.", "CCSD(T)": "On BHandHLYP's determinant of the same state, in x2c-QZVPPall with diffuse s to f functions (on H, x2c-TZVPPall with diffuse s and p). The empty orbitals are cut to the natural ones with fillings over about 10⁻⁴, and MP2 adds the rest. The valence is correlated, with the outer core of groups 1 to 12 and the filled d shell of groups 13 and 14. It isn't extrapolated to a complete basis.", "shared_terms": "Every method's value includes the same spin–orbit shift, from two-component X2C with Boettger's screening, in a split-valence basis, with 30% exact and 70% non-collinear Slater exchange, whose spin part is scaled where a transition metal's spin would otherwise change. In tests that scaling itself lowered a state by up to 0.14 eV (2% of an ionisation energy), and which states had it isn't recorded. The shift can also miss much of a degenerate level's lowering, which matters most in small radicals of heavy metals. Adiabatic values and thresholds are for 0 K, with the same unscaled zero-point energies. Vertical ones have none. An affinity is positive where the anion lies below the neutral.", "neutrals_whose_search_was_refined_in_PBE0-D3(BJ)_in_dft": ["PdBr2", "PdBr"]}, "checks_against_measurements": ["On 24 measured vertical ionisation energies of transition metals' compounds (d⁰ and d¹⁰ halides and oxides, metallocenes and two carbonyls), ωB97M-V is off by a mean of 0.22 eV (2.3%), which passes the limit of 5% that was set beforehand, as do its trends. It had no case like this one, so this counts as unchecked.", "On 23 measured adiabatic ionisation energies of transition metals' compounds (small oxides, carbonyls, Cp compounds and three monofluorides), ωB97M-V is off by a mean of 0.22 eV (2.9%), which passes the limit of 5% that was set beforehand, as do its trends. It had no case like this one, so this counts as unchecked.", "On 36 measured adiabatic electron affinities of transition metals' compounds (mostly oxides and carbonyls, with only two halides), ωB97M-V is off by a mean of 0.20 eV (9.8%), which passes the limit of 12% that was set beforehand, as do its trends. It had no case like this one, so this counts as unchecked.", "On 14 measured vertical detachment energies (two thirds of them of metal halides' closed-shell anions), ωB97M-V is off by a mean of 0.13 eV (2.7%), but that is too few to judge. It gave no value for 1 more. Its mean signed error is -2.0%, and its largest is 0.22 eV. Its differences between related molecules are 17% off, and 5 of the 5 that are clearly not zero have the right sign. The other methods' mean errors are PBE0-D3(BJ) 11.1% on 14, r²SCAN-D4 15.0% on 14, B2GP-PLYP-D3(BJ) 5.4% on 14, CCSD(T) 1.2% on 14.", "On 16 measured thresholds of dissociative ionisation (of halomethanes, three hydrides and three carbonyls), ωB97M-V is off by a mean of 0.25 eV (2.1%), which passes the limit of 3% that was set beforehand, as do its trends. It had no case like this one, so this counts as unchecked.", "Vertical affinities and the other thresholds have no check of their own."], "check_of_the_search": "120 of these molecules, of up to 25 atoms, were drawn at random and calculated again from other starts, with twice the search. Of 63 main-group ones, 59 kept their ionisation energies and adiabatic affinity within 0.05 eV (about 0.5% of an ionisation energy), and in 1 a value changed by over 0.2 eV or only one search found the ion. Of 57 with a transition metal, 54 kept their ionisation energies and adiabatic affinity within 0.05 eV (about 0.5% of an ionisation energy), and in none a value changed by over 0.2 eV or only one search found the ion.", "check_in_a_second_code": "Psi4 1.11 repeated ωB97M-V's single points for 56 small molecules drawn at random, from its own first guess and with no search for the electronic state. Of 99 adiabatic ionisation energies and affinities, 88 agree within 0.02 eV (about 0.2% of an ionisation energy, or 1% of an affinity), and 9 differ by over 0.1 eV. In 8 of those Psi4's total energies are the higher, as they would be if it stopped in a higher state. The median difference is 0.3 meV. ", "doubts": ["Some of these results are doubtful; see the notes after them."], "ionisation": {"vertical_ionisation_energy": {"eV": {"ωB97M-V": 9.76, "PBE0-D3(BJ)": 9.56, "r²SCAN-D4": 9.33, "B2GP-PLYP-D3(BJ)": 10.12, "CCSD(T)": 9.76}, "agreement": "They agree on its sign, and span 0.79 eV (8% of ωB97M-V's).", "of_which_eV": {"spin–orbit": -0.15}}, "adiabatic_ionisation_energy": {"the_ion_is": "rearranged", "eV": {"ωB97M-V": 9.07, "PBE0-D3(BJ)": 9.24, "r²SCAN-D4": 9.57, "B2GP-PLYP-D3(BJ)": 9.45, "CCSD(T)": 9.38}, "agreement": "They agree on its sign, and span 0.50 eV (6% of ωB97M-V's).", "of_which_eV": {"zero-point": -0.01, "spin–orbit": -0.03}}, "the_ion's_relaxation_from_the_neutral's_structure_in_ωB97M-V_eV": -0.81, "the_orbital_that_is_emptied_in_ωB97M-V": {"percent_on": {"Br 4p": 76, "Pd 4d": 24}, "rms_radius_Å": 1.7, "without_that_electron_it_is_a": "doublet"}, "notes": ["PdBr2⁺ has 1 new Br–Br contact at a bonding distance (2.29 Å).", "A spectrum is unlikely to show the adiabatic value, since that form is so unlike the neutral, and a barrier may lie between them.", "In the search's def2-SVP, the lowest form with the neutral's bonds is a doublet 0.8 eV higher, which may not be a minimum."]}, "attachment": {"vertical_electron_affinity": {"eV": {"ωB97M-V": 2.97, "PBE0-D3(BJ)": 2.88, "r²SCAN-D4": 2.78, "B2GP-PLYP-D3(BJ)": 2.77, "CCSD(T)": 2.86}, "agreement": "They agree on its sign, and span 0.20 eV (7% of ωB97M-V's).", "of_which_eV": {"spin–orbit": -0.01}}, "adiabatic_electron_affinity": {"eV": {"ωB97M-V": 4.3, "PBE0-D3(BJ)": 4.09, "r²SCAN-D4": 3.88, "B2GP-PLYP-D3(BJ)": 3.99, "CCSD(T)": 4.09}, "agreement": "They agree on its sign, and span 0.42 eV (10% of ωB97M-V's).", "of_which_eV": {"zero-point": 0.01, "spin–orbit": 0.12}}, "anion's_vertical_detachment_energy": {"eV": {"ωB97M-V": 4.47, "PBE0-D3(BJ)": 4.1, "r²SCAN-D4": 3.84, "B2GP-PLYP-D3(BJ)": 4.39, "CCSD(T)": 4.42}, "agreement": "They agree on its sign, and span 0.63 eV (14% of ωB97M-V's).", "of_which_eV": {"spin–orbit": -0.02}}, "the_ion's_relaxation_from_the_neutral's_structure_in_ωB97M-V_eV": -1.2, "the_extra_electron's_orbital_in_the_relaxed_anion_in_ωB97M-V": {"percent_on": {"Br 4p": 54, "Pd 4d": 46}, "rms_radius_Å": 2.2, "without_that_electron_it_is_a": "triplet"}}, "breaking": {"a_threshold_is": "The least energy that an electron has to bring, for two parts at rest in their lowest forms. An ion can appear later than that, since no barrier or rate of breaking is calculated, and attachment happens only at the molecule's resonances, which aren't calculated either. A negative threshold means that the step gives out energy. To break a bond into neutrals or an ion pair, an electron usually has to excite the molecule first, which can take several eV more than the energy given. Only the breaks that are listed were calculated, and another, such as one within a ligand or the loss of H2 or HX, may need less.", "breaks": [{"parts": [{"species": "PdBr", "name": "palladium monobromide", "spins": {"PdBr": "doublet", "PdBr⁺": "triplet", "PdBr⁻": "singlet"}, "in_ωB97M-V_eV": {"adiabatic ionisation energy": 9.26, "adiabatic electron affinity": 2.07}}, {"species": "Br", "name": "bromine atom", "spins": {"Br": "doublet", "Br⁺": "triplet", "Br⁻": "singlet"}, "in_ωB97M-V_eV": {"adiabatic ionisation energy": 11.71, "adiabatic electron affinity": 3.23}}], "thresholds": [{"bond dissociation energy at 0 K": "PdBr2 → PdBr + Br", "eV": {"ωB97M-V": 1.57, "PBE0-D3(BJ)": 1.85, "r²SCAN-D4": 2.18, "B2GP-PLYP-D3(BJ)": 1.97, "CCSD(T)": 1.92}, "agreement": "They agree on its sign, and span 0.61 eV (39% of ωB97M-V's).", "of_which_eV": {"zero-point": -0.03, "spin–orbit": -0.18}}, {"dissociative ionisation": "e⁻ + PdBr2 → PdBr⁺ + Br + 2 e⁻", "eV": {"ωB97M-V": 10.83, "PBE0-D3(BJ)": 11.07, "r²SCAN-D4": 11.32, "B2GP-PLYP-D3(BJ)": 11.28, "CCSD(T)": 11.21}, "agreement": "They agree on its sign, and span 0.49 eV (5% of ωB97M-V's).", "of_which_eV": {"zero-point": -0.03, "spin–orbit": -0.31}, "dissociation_energy_of_PdBr2⁺_into_these_in_ωB97M-V_eV": 1.76}, {"dissociative ionisation": "e⁻ + PdBr2 → PdBr + Br⁺ + 2 e⁻", "eV": {"ωB97M-V": 13.28, "PBE0-D3(BJ)": 13.6, "r²SCAN-D4": 14.0, "B2GP-PLYP-D3(BJ)": 13.64, "CCSD(T)": 13.59}, "agreement": "They agree on its sign, and span 0.72 eV (5% of ωB97M-V's).", "of_which_eV": {"zero-point": -0.03, "spin–orbit": -0.23}, "dissociation_energy_of_PdBr2⁺_into_these_in_ωB97M-V_eV": 4.21}, {"dissociative attachment": "e⁻ + PdBr2 → PdBr⁻ + Br", "eV": {"ωB97M-V": -0.5, "PBE0-D3(BJ)": -0.18, "r²SCAN-D4": 0.07, "B2GP-PLYP-D3(BJ)": -0.29, "CCSD(T)": -0.3}, "agreement": "They disagree on its sign, and span 0.57 eV (114% of ωB97M-V's).", "of_which_eV": {"zero-point": -0.03, "spin–orbit": -0.14}, "dissociation_energy_of_PdBr2⁻_into_these_in_ωB97M-V_eV": 3.81}, {"dissociative attachment": "e⁻ + PdBr2 → PdBr + Br⁻", "eV": {"ωB97M-V": -1.66, "PBE0-D3(BJ)": -1.41, "r²SCAN-D4": -1.14, "B2GP-PLYP-D3(BJ)": -1.27, "CCSD(T)": -1.34}, "agreement": "They agree on its sign, and span 0.52 eV (31% of ωB97M-V's).", "of_which_eV": {"zero-point": -0.03, "spin–orbit": -0.03}, "dissociation_energy_of_PdBr2⁻_into_these_in_ωB97M-V_eV": 2.64}, {"ion pair": "e⁻ + PdBr2 → PdBr⁺ + Br⁻ + e⁻", "eV": {"ωB97M-V": 7.6, "PBE0-D3(BJ)": 7.81, "r²SCAN-D4": 7.99, "B2GP-PLYP-D3(BJ)": 8.05, "CCSD(T)": 7.95}, "agreement": "They agree on its sign, and span 0.45 eV (6% of ωB97M-V's).", "of_which_eV": {"zero-point": -0.03, "spin–orbit": -0.16}}]}], "notes": ["In ωB97M-V the lowest dissociative ionisation here is e⁻ + PdBr2 → PdBr⁺ + Br + 2 e⁻, at 10.83 eV. It's the lowest in the other methods too.", "In ωB97M-V the lowest dissociative attachment here is e⁻ + PdBr2 → PdBr + Br⁻, at -1.66 eV. It's the lowest in the other methods too."]}, "structures": [{"species": "PdBr2", "spin": "singlet", "spins_relaxed": ["singlet", "triplet"], "electronic_energies_of_other_low_spins_over_this_one_eV": {"triplet": {"ωB97M-V": 0.15, "PBE0-D3(BJ)": 0.01, "r²SCAN-D4": -0.01, "B2GP-PLYP-D3(BJ)": 0.36}}, "in_ωB97X-D3(BJ)": {"parts": [{"part": "Pd", "count": 1, "Hirshfeld_charge_e": 0.52}, {"part": "Br", "count": 2, "distances_Å": {"Pd–Br": 2.293}, "Hirshfeld_charge_e": -0.26}], "angles_degrees": {"Br–Pd–Br": [93]}, "zero_point_energy_eV": 0.042, "harmonic_wavenumbers_cm⁻¹": "81 295 301", "atoms_Å": "Pd 0.000 0.000 0.000; Br -2.094 -0.884 0.301; Br 0.642 -1.681 -1.421"}}, {"species": "PdBr2⁺", "spin": "doublet", "⟨S²⟩_in_ωB97M-V": 0.76, "spins_relaxed": ["doublet", "quartet"], "starts_relaxed": {"by the learned potential": 26, "by DFT": 9}, "in_ωB97X-D3(BJ)": {"parts": [{"part": "Pd", "count": 1, "Hirshfeld_charge_e": 0.64, "Hirshfeld_spin": 0.81}, {"part": "Br", "count": 2, "distances_Å": {"Pd–Br": 2.579}, "Hirshfeld_charge_e": 0.18, "Hirshfeld_spin": 0.1}], "angles_degrees": {"Br–Pd–Br": [53]}, "zero_point_energy_eV": 0.035, "harmonic_wavenumbers_cm⁻¹": "82 153 337", "atoms_Å": "Pd 0.000 0.000 0.000; Br -2.191 -1.359 0.066; Br -0.502 -2.210 -1.232"}}, {"species": "PdBr2⁻", "spin": "doublet", "⟨S²⟩_in_ωB97M-V": 0.75, "spins_relaxed": ["doublet", "quartet"], "starts_relaxed": {"by the learned potential": 22, "by DFT": 8}, "in_ωB97X-D3(BJ)": {"parts": [{"part": "Pd", "count": 1, "Hirshfeld_charge_e": 0.33, "Hirshfeld_spin": 0.91}, {"part": "Br", "count": 2, "distances_Å": {"Pd–Br": 2.46}, "Hirshfeld_charge_e": -0.67, "Hirshfeld_spin": 0.04}], "angles_degrees": {"Br–Pd–Br": [179]}, "zero_point_energy_eV": 0.035, "harmonic_wavenumbers_cm⁻¹": "70 71 174 254", "atoms_Å": "Pd 0.000 0.000 0.000; Br -2.035 0.575 1.256; Br 2.031 -0.558 -1.271"}}], "notes_on_the_results": {"doubts": ["ωB97M-V is 0.38 eV from CCSD(T) for e⁻ + PdBr2 → PdBr⁺ + Br + 2 e⁻, so the main value is unsure.", "The spin–orbit shift, which is only rough for a transition metal's ions, is 0.31 eV for e⁻ + PdBr2 → PdBr⁺ + Br + 2 e⁻.", "In the reference determinant of CCSD(T), PdBr2⁺ at the neutral's structure is a mixture of spins (⟨S²⟩ is 1.13, against 0.75 for a pure doublet), which makes CCSD(T) and B2GP-PLYP-D3(BJ) less sure.", "In r²SCAN-D4 the adiabatic ionisation energy is above the vertical one, by up to 0.13 eV in electronic energy, which a method's own lowest structures and states couldn't give. These are single points on ωB97X-D3(BJ)'s, so at least one of the two values is poor there."]}, "run_times": ["ωB97X-D3(BJ) relaxations of a neutral species, with its vibrations, and its single points in four functionals and with spin–orbit coupling, and its ions at that structure, its Hartree–Fock orbitals and its dipole in small fields, in PySCF, 3 runs (1 to 3 atoms): 18 to 530 s each on 4 vCPUs (AMD EPYC).", "CCSD(T) in a quadruple-zeta basis, in PySCF, 9 runs (2 to 3 atoms): 78 to 585 s each on 8 vCPUs (AMD EPYC).", "search over the ions' shapes, conformers and spins, with the learned potential OrbMol-v2 (3 atoms): 28 s on 4 vCPUs (AMD EPYC).", "ωB97X-D3(BJ) relaxations of a cation, with its vibrations, and its single points in four functionals and with spin–orbit coupling, in PySCF, 3 runs (1 to 3 atoms): 17 to 555 s each on 4 vCPUs (AMD EPYC).", "ωB97X-D3(BJ) relaxations of an anion, with its vibrations, and its single points in four functionals and with spin–orbit coupling, in PySCF, 3 runs (1 to 3 atoms): 22 to 952 s each on 4 vCPUs (AMD EPYC).", "CCSD(T) in a quadruple-zeta basis, in PySCF, 3 runs (1 atoms): 13 to 16 s each on 4 vCPUs (AMD EPYC)."]}